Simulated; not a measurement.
{"formula": "CsTlSe", "space_group": "P4/nmm", "property": "band gap", "method": {"name": "HSE06, without phonons or spin–orbit coupling, but for the values that name the coupling", "program": "dft", "known_error": "In our tests on 150 semiconductors to which it gave 1 to 4 eV, HSE06 missed the measured gap by 0.3 eV on average, and was up to about 1 eV too narrow in ionic ones."}, "notes": ["The change that spin–orbit coupling makes to the gap is from HSE06 made self-consistent with it."], "values": {"band_gap_eV": 1.51, "gap_type": "direct", "valence_top_at": "M", "conduction_bottom_at": "M", "least_direct_gap_eV": 1.51, "band_gap_with_spin_orbit_eV": 1.48, "least_direct_gap_with_spin_orbit_eV": 1.48}, "structure": {"origin_choice": 2, "cell": {"a": 5.135, "c": 8.534}, "sites": [["Cs", "2c", 0.25, 0.25, 0.3469], ["Tl", "2a", 0.75, 0.25, 0], ["Se", "2c", 0.25, 0.25, 0.7683]], "relaxed_in": "r²SCAN+rVV10", "starting_structure": "a calculated one, made by putting other elements into a structure from the Materials Project or the Crystallography Open Database and relaxing it with the learned potential PET-OMat"}, "ground_state": {"method": "r²SCAN+rVV10", "program": "dft", "energy_above_hull_meV_per_atom": 76, "band_gap_eV": 1.27, "band_gap_with_spin_orbit_eV": 1.24, "magnetic_order": "none"}, "notes_on_the_results": {"notes": ["The remaining notes are on the crystal's structure and ground state.", "The crystal lies 76 meV per atom above another structure of this formula, one from our own calculations in space group C2/m."]}, "run_times": {"this_property": ["HSE06 single point with band energies, 2 runs (6 atoms): 10 s (18 k-points, bands at 1 k-point) and 18 s (64 k-points, bands at 3 k-points) on 16 vCPUs.", "HSE06+SOC single point with band energies (6 atoms, 18 k-points, bands at 1 k-point): 20 s on 16 vCPUs (AMD EPYC).", "Together these used 13 vCPU-minutes."]}}